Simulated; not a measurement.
{"formula": "K2CaVCl6", "space_group": "Fm-3m", "property": "effective masses", "method": {"name": "r²SCAN+U+rVV10 without spin–orbit coupling or phonons, as the bare bands' conductivity masses, averaged over each edge's carriers at 300 K", "program": "The DFT code and BoltzTraP2 26.3.1"}, "notes": ["The distance to the next band is the least at one k-point, among the states within 0.1 eV of the edge.", "The masses are averaged over magnetic domains.", "The moments are held in their order, which a real crystal may have lost at 300 K. Another order, even of nearly the same energy, can halve or double a heavy mass.", "These masses can depend strongly on the U, and with the same U two codes differed by a quarter in one of our tests. Real carriers in such a crystal may hop as small polarons, which are left out.", "The remaining notes are on the crystal's structure and ground state.", "In our tests on five chlorides and bromides, the gap in r²SCAN with a U was up to 1.5 eV too narrow.", "r²SCAN+U+rVV10 can choose the wrong magnetic order, or give one to a crystal that really has none."], "caution": "Some of these results are doubtful; see the notes after them.", "values": {"electron_mass_mₑ": 2.1, "electron_density_of_states_mass_mₑ": 4.0, "effective_density_of_conduction_states_at_300_K_per_cm3": 2e+20, "distance_to_the_next_conduction_band_of_its_spin_eV": 0.01, "hole_mass_mₑ": 4.7, "hole_density_of_states_mass_mₑ": 5.2, "effective_density_of_valence_states_at_300_K_per_cm3": 3e+20, "distance_to_the_next_valence_band_of_its_spin_eV": 0.03}, "structure": {"cell": {"a": 10.229}, "sites": [["K", "8c", 0.25, 0.25, 0.25], ["Ca", "4a", 0, 0, 0], ["V", "4b", 0.5, 0.5, 0.5], ["Cl", "24e", 0.259, 0, 0]], "relaxed_in": "r²SCAN+U+rVV10 (U = 1 eV on V)", "starting_structure": "a calculated one from the Alexandria database"}, "ground_state": {"method": "r²SCAN+U+rVV10", "program": "dft", "energy_above_hull_meV_per_atom": 47, "magnetic_order": "antiferromagnetic"}, "notes_on_the_results": {"notes": ["HSE06 puts a band edge in another valley, so the masses may differ from these.", "The magnetic cell is twice as large as the crystal's primitive cell. That folds the bands, so the next band can be the same one, brought from another wavevector."], "on_the_method": {"known_error": "We have no test on magnets or on bands as narrow as its holes', whose masses depend strongly on the functional and the U, and whose real carriers often hop as small polarons."}}, "run_times": {"this_property": ["r²SCAN+U+rVV10 single point with band energies, 6 runs (20 atoms, 108 k-points, spin-polarised): from 16 s (bands at 1 k-point) to 2.4 min (bands at 320 k-points) on 16 vCPUs (Intel Xeon), summing to 7.8 min.", "BoltzTraP2, band interpolation and Boltzmann transport (20 atoms, 14 bands, 332 irreducible k-points): 5 s on 4 vCPUs (Intel Xeon).", "Together these used 2.1 vCPU-hours."]}}